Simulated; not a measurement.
{"formula": "PdIrBr6", "space_group": "C2/m", "property": "orbital make-up of the electronic states", "method": {"name": "r²SCAN+rVV10, with Löwdin's projections of the states", "program": "our DFT code", "known_error": "In our tests on 61 crystals, our DFT code and VASP agreed within 0.05 eV on a centre and 1 point on a share nine times in ten, but another choice of orbitals often changes a share by 10 to 60% of itself, and typically moves a centre by 0.1 eV, or by 0.3 for an early metal's d and 0.7 for a metal's p."}, "notes": ["Our DFT code projects the states on free atoms' orbitals, made orthogonal by Löwdin's method, and our own script averages over energy, so counts and shares are approximate.", "A shell's centre is the mean energy of the middle 80% of its filled states, over all its element's atoms, and its marks are the means around their 10% and 90% points. Its count includes its share of the bonds, so a formally empty shell has one too.", "Energies are from the Fermi level, and states are counted down to −12 eV, or −17 for Br 4p. A shell may have gaps between its marks, so its centre is a mean and needn't be a level. Weight in a distant band can pull a mark far out, and the centre too.", "Densities of states are of both spins, and are converged to about 5%, except beside narrow peaks and in dips. Those at the Fermi level are averaged over about 0.1 eV, so beside a steep edge they take in its tail.", "The rest of the states lies in shells that aren't named, such as most elements' outer s, or in no orbital, as between the atoms. Most metals' empty p shells aren't projected on, so their neighbours' counts and shares take in part of that weight.", "These states are calculated without spin–orbit coupling, which would split Br 4p and Ir 5d.", "The remaining notes are on the crystal's structure and ground state.", "Without a U, r²SCAN+rVV10 can turn an insulating oxide or halide with moments into a metal.", "The magnetic orders were compared without spin–orbit coupling, which is strong on Ir, and can change which is lowest.", "r²SCAN+rVV10 can give a metal moments that are too large, or that the real one lacks, and can choose the wrong order."], "caution": "The crystal's structure or ground state is in some doubt; see the notes after the results.", "values": {"filled_shells": {"Pd 4d": {"electrons_per_atom": 8.9, "centre_eV": -2.23, "lower_mark_eV": -4.9, "upper_mark_eV": -0.5}, "Ir 5d": {"electrons_per_atom": 7.4, "centre_eV": -2.8, "lower_mark_eV": -5.0, "upper_mark_eV": -0.3}, "Br 4p": {"electrons_per_atom": 5.2, "centre_eV": -2.81, "lower_mark_eV": -5.1, "upper_mark_eV": -0.6}}, "states_at_the_fermi_level_per_eV_per_atom": 0.58, "mean_states_per_eV_per_atom_in_ranges_from_the_fermi_level": {"−1.5 to 0 eV": 1.26, "−0.3 to 0 eV": 0.95, "0 to 0.3 eV": 0.33, "0 to 1.5 eV": 0.25}, "shares_at_the_fermi_level_percent": {"Br 4p": 52, "Ir 5d": 41, "Pd 4d": 5, "the rest": 1}, "states_at_the_fermi_level_per_eV_per_atom_of_its_element": {"Pd 4d": 0.24, "Ir 5d": 1.9, "Br 4p": 0.4}}, "structure": {"cell": {"a": 6.616, "b": 10.69, "c": 6.659, "beta": 114.75}, "sites": [["Pd", "2a", 0, 0, 0], ["Ir", "2d", 0, 0.5, 0.5], ["Br", "4i", 0.2779, 0, 0.7161], ["Br", "8j", 0.2459, 0.1596, 0.2454]], "relaxed_in": "r²SCAN+rVV10", "starting_structure": "a calculated one from the Alexandria database"}, "ground_state": {"method": "r²SCAN+rVV10", "program": "our DFT code", "energy_above_hull_meV_per_atom": 71, "magnetic_order": "antiferromagnetic"}, "notes_on_the_results": {"notes": ["Within 1.5 eV of the Fermi level the density of states, per eV and atom and averaged over about 0.1 eV, is highest (1.57) at −0.65 eV. It stays above half of that from −2.88 to −0.08 eV, which reaches beyond those 1.5 eV. Unaveraged, it is under 0.002, as in a gap or a very light band, from about +0.43 to +0.83 eV.", "The remaining notes are on the crystal's structure and ground state.", "Spin–orbit coupling takes the ground state's density of states at the Fermi level from 0.58 to 0.41 per eV per atom. So large a change may come from a sharp peak, and is then unreliable."]}, "run_times": {"this_property": ["Our DFT code, r²SCAN+rVV10 single point with density of states (16 atoms, 147 k-points, 864-point k-mesh for the density of states, spin-polarised): 2.7 min on 16 vCPUs (Intel Xeon)."]}}